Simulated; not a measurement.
{"formula": "Cs2PtH6", "space_group": "Fm-3m", "property": "band gap", "method": {"name": "HSE06, without phonons or spin–orbit coupling, but for the values that name the coupling", "program": "dft", "known_error": "In our tests on nine compounds of Pd, Pt or Ir without moments, none an oxide, fluoride or chloride, HSE06 missed the measured gap by 0.3 eV on average, either way."}, "notes": ["The change that spin–orbit coupling makes to the gap is from HSE06 made self-consistent with it."], "structure": {"cell": {"a": 8.978}, "sites": [["Cs", "8c", 0.25, 0.25, 0.25], ["Pt", "4a", 0, 0, 0], ["H", "24e", 0.1828, 0, 0]], "relaxed_in": "r²SCAN", "starting_structure": "a calculated one from the Materials Project"}, "values": {"band_gap_eV": 4.89, "gap_type": "direct", "valence_top_at": "X", "conduction_bottom_at": "X", "least_direct_gap_eV": 4.89, "band_gap_with_spin_orbit_eV": 4.77, "least_direct_gap_with_spin_orbit_eV": 4.77}, "ground_state": {"method": "r²SCAN", "program": "dft", "energy_above_hull_meV_per_atom": 0, "band_gap_eV": 4.25, "band_gap_with_spin_orbit_eV": 4.12, "magnetic_order": "none"}, "run_times": {"this_property": ["HSE06 single point with band energies, 3 runs (9 atoms, 3×3×3 k-mesh): from 4 s (bands at 1 k-point) to 7 s (bands at 3 k-points) on 16 vCPUs (AMD EPYC), summing to 16 s.", "HSE06+SOC single point with band energies (9 atoms, 3×3×3 k-mesh, bands at 1 k-point): 20 s on 16 vCPUs (AMD EPYC).", "Together these used 9.6 vCPU-minutes."]}}